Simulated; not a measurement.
{"formula": "Ba3BiSc2O9", "space_group": "P-3m1", "property": "band gap", "method": {"name": "HSE06, without phonons or spin–orbit coupling", "program": "dft", "known_error": "In our tests HSE06 and r²SCAN disagreed on which magnets are half-metals, as on Co₂MnSi and Co₂FeSi, and we have no test of one spin's gap against measurement."}, "notes": ["HSE06 exaggerates a metal's splitting of the spins, and can make a half-metal of one that really has no such gap, or no moments.", "The calculation keeps the crystal's symmetry, so it could miss a gap that needs orbitals or charges to order, or atoms to pair.", "The remaining notes are on the crystal's structure and ground state.", "r²SCAN can give a metal moments that are too large, or that the real one lacks, and can choose the wrong order."], "caution": "The crystal's structure or ground state is in some doubt; see the notes after the results.", "structure": {"cell": {"a": 5.917, "c": 7.278}, "sites": [["Ba", "1a", 0, 0, 0], ["Ba", "2d", "1/3", "2/3", 0.3289], ["Bi", "1b", 0, 0, 0.5], ["Sc", "2d", "1/3", "2/3", 0.8353], ["O", "3e", 0.5, 0, 0], ["O", "6i", 0.1661, 0.8339, 0.6662]], "relaxed_in": "r²SCAN", "starting_structure": "a calculated one from the Alexandria database"}, "values": {"band_gap_eV": 0.0, "gap_of_one_spin_eV": 4.18, "sizes_of_the_largest_moments_within_atomic_spheres_μB": {"O": 0.3}}, "ground_state": {"method": "r²SCAN", "program": "dft", "energy_above_hull_meV_per_atom": 35, "band_gap_eV": 0.0, "band_gap_with_spin_orbit_eV": 0.0, "magnetic_order": "ferromagnetic", "kind_of_order_is_decided_in_this_method": false}, "notes_on_the_results": {"notes": ["It is a half-metal in HSE06: the majority spin has a gap of 4.18 eV, with the Fermi level about 0.6 eV above the gap's lower edge.", "In r²SCAN it is a half-metal too.", "The remaining notes are on the crystal's structure and ground state.", "The magnetic order is undecided, since the lowest states are too close to rank with confidence.", "The ground state's Fermi level lies about 0.3 eV below a gap of about 2.7 eV, with 1 hole between them for every 15 atoms. The crystal's carriers and moments are those of holes in its anions' p bands. A functional without exact exchange spreads such holes too far, and so can a hybrid on the same symmetric structure. A real crystal would probably trap them, on single anions or in bonds between two, and not be a magnetic metal."]}, "run_times": {"this_property": ["HSE06 single point with band energies (15 atoms, 100 k-points, bands at 5 k-points, spin-polarised): 1.7 min on 16 vCPUs (AMD EPYC)."]}}